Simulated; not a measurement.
{"formula": "Pd0.5Ir0.5F4", "space_group": "Fdd2", "property": "random alloy", "of": {"alloy": "Pd1-xIrxF4", "x": 0.5}, "method": {"name": "r²SCAN on a special quasirandom cell of 80 atoms, at 0 K and without the entropy of mixing", "program": "The DFT code, and icet 4.0 for the arrangement", "known_error": "We have no test on such alloys, and in our tests on eight alloys of two metals, the mixing energy missed the measured or fitted one by 17 meV per atom on average, and by 48 in Cu–Au."}, "notes": ["In our tests on metals, r²SCAN made strong magnets' moments 14% too large on average, and gave moments to many that have no magnetic order, which can also shift a mixing energy.", "Without a U, r²SCAN's gap in a compound with moments on an open d shell can be several times too narrow, or missing.", "Spin–orbit coupling is left out, though it is strong on Ir, and can change or remove the moments, and with them the order and any gap.", "The distances are means over each shared site's 6 nearest atoms.", "The formation energy is relative to fcc Ir, fcc Pd (ferromagnetic in r²SCAN, unlike the real metal; the moments lower that metal by about 10 meV per Pd atom) and F₂ molecules."], "structure": {"cell": {"a": 9.23, "b": 9.615, "c": 5.718}, "sites": [[{"Pd": 0.5, "Ir": 0.5}, "8a", 0, 0, 0], ["F", "16b", 0.119, 0.0845, 0.7811], ["F", "16b", 0.119, 0.086, 0.2571]], "relaxed_in": "r²SCAN", "starting_structure": "one between the relaxed PdF4 and IrF4, both begun in the structure of PdF4, which is a measured one from the Crystallography Open Database"}, "values": {"mixing_energy_meV_per_atom": -12.1, "interaction_parameter_eV_per_shared_site": -0.243, "formation_energy_eV_per_atom": -1.484, "net_spin_moment_μB_per_atom": 0.1, "mean_sizes_of_spin_moments_in_atomic_spheres_μB": {"Ir": 0.51, "Pd": 0.11}, "density_g_per_cm3": 5.9, "volume_Å3_per_atom": 12.69, "volume_above_vegards_law_percent": 0.3, "mean_nearest_neighbour_distances_Å": {"Pd–F": 1.96, "Ir–F": 1.94}}, "ground_state": {"method": "r²SCAN", "program": "dft", "energy_above_hull_meV_per_atom": 97}, "notes_on_the_results": {"notes": ["The cell has no gap in r²SCAN, so HSE06 wasn't run.", "Among measured and predicted phases the hull is of IrF6 (Pnma), PdF3 (R-3) and PdIrF6 (R-3), and lies 109 meV per atom below the end members in this structure, from which the mixing energy is taken.", "The mixing energy takes the end members on the cell's own k-points, and would be −12.1 meV per atom with them on their usual meshes. In our tests on small cells of metals, the k-points left errors of up to 4 meV per atom in the mixing energy.", "The cell's spins were started in the ferromagnetic order that was found for IrF4. No other start was tried, so a lower state may exist, and a real alloy's spins may be disordered. The mixing energy is taken from each end member's own lowest state, which for PdF4 has no moments.", "Of its spins, 2 of the 2 on Pd ended against the net moment, and none had turned over.", "The structure is the supercell's average, in PdF4's symmetry, and the atoms lie up to 0.14 Å from its sites. A learned potential took the relaxation's first steps, and DFT finished it."]}, "run_times": {"this_property": ["r²SCAN single point, 2 runs (10 atoms): 8 s (7×7×7 k-mesh) and 19 s (72 k-points, spin-polarised) on 4 vCPUs (AMD EPYC).", "r²SCAN relaxation (10 atoms, 72 k-points, 9 steps): 23 s on 4 vCPUs (AMD EPYC).", "r²SCAN single point with band energies, 2 runs (10 atoms, 72 k-points): 5 s (bands at 23 k-points) and 9 s (bands at 96 k-points) on 4 vCPUs (AMD EPYC).", "The learned potential PET-MAD, first guess at the structure, which DFT may not use (10 atoms): 15 s on 4 vCPUs (AMD EPYC).", "r²SCAN single point, 13 runs: from 9 s (10 atoms, 105 k-points, light settings) to 77 s (10 atoms, 360 k-points, spin-polarised) on 4 vCPUs (Intel Xeon), summing to 7.5 min.", "r²SCAN single point, 9 runs: from 20 s (20 atoms, 64 k-points, spin-polarised, light settings) to 15 min (80 atoms, 120 k-points, spin-polarised) on 16 vCPUs, summing to 38 min.", "r²SCAN relaxation, 2 runs (spin-polarised): 19 s (10 atoms, 189 k-points, 6 steps) and 16 min (80 atoms, 3×3×3 k-mesh, 5 steps) on 16 vCPUs (Intel Xeon).", "r²SCAN single point with band energies, 3 runs (10 atoms, 384 k-points, spin-polarised): from 13 s (bands at 25 k-points) to 35 s (bands at 15 k-points) on 16 vCPUs (Intel Xeon), summing to 73 s.", "The learned potential PET-OMat, relaxations of the shaken end members, with the choice of their supercell (80 atoms): 33 s on 4 vCPUs (Intel Xeon).", "icet and the learned potential PET-OMat, search for a special quasirandom structure, and its relaxation to start DFT from (80 atoms): 50 s on 4 vCPUs (Intel Xeon).", "r²SCAN relaxation, unconverged (80 atoms, 3×3×3 k-mesh, spin-polarised, 6 steps): 13 min on 16 vCPUs (Intel Xeon).", "Together these used 19 vCPU-hours.", "Its runs, timed or not, include those on its pure end members."]}}